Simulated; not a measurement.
{"reaction": "[MoO₄]²⁻ + C₃H₄O₄ ⇌ [MoO₃(C₃H₂O₄)(H₂O)]²⁻", "what": "Exchange of hydroxide, oxide or water for C₃H₄O₄, to give Mo(VI) with 1 × malonate, at a net charge of −2", "ligand": {"name": "malonate", "as_a_neutral_molecule": "C₃H₄O₄", "SMILES_without_its_movable_protons,_and_with_its_donors_numbered": "[O-:1]C(=[O:2])CC([O-:3])=[O:4]"}, "about": "An equilibrium in water at 25 °C and infinite dilution, of the sort that decides what wet etches, cleans and polishes dissolve and keep in solution. A complex here has one central atom, and is given in its lowest form found, with whatever number of bound waters that has. Ions and ligands are crossed to fill series, so many of these species would really precipitate, polymerise or react further, or form too slowly to be seen, and none of that is considered.", "series": ["Exchange of hydroxide, oxide or water for C₃H₄O₄, to give M(VI) with 1 × malonate, at a net charge of −2", "Exchange of hydroxide, oxide or water for L, with a charge of 0, to give Mo(VI) with 1 × L, at a net charge of −2", "Exchange of hydroxide, oxide or water for C₃H₄O₄, to give Mo(VI) with n × malonate, at a net charge of −2", "Exchange of hydroxide, oxide or water for C₃H₄O₄, to give Mo(VI) with 1 × malonate, at a net charge of q"], "method": {"solvent": "There are two models of the water, both inside a continuum. The fuller one gives each solute 12 explicit outer waters, beyond any that are bound to its centre. The other has no outer waters. The continuum has no hydrogen bonds, and hydrates small or highly charged ions too weakly, so without outer waters a reaction that neutralises charge is often too favourable by many powers of ten.", "structures": "The learned potential OrbMol-v2, with a cheap continuum and corrections from DFT, searched the number of bound waters, the donors, the protons' places, the shape and the conformation. The lowest forms were then relaxed in B3LYP-D4 by PySCF, in C-PCM water with SMD's radii, with def2-SVP on H to F, def2-TZVP on heavier atoms (less the main groups' f functions), and diffuse functions on N, chalcogens and halogens. They were ranked by their free energy in ωB97M-V, the main method, less 8 kJ/mol for each bound water, which is our estimate of its gain from outer waters. The lowest was given outer waters, as were any close second and any likely form with one or two more bound waters, which may last only among outer ones. The lowest of those was then taken, by that method and the potential's vibrations, or by DFT's own where those were in doubt. It's used in every method. The model with no outer waters uses the form from which that cluster was begun, which needn't be its own lowest. Except under its clusters, a species is described below as it is with no outer waters.", "outer_waters": "The learned potential searched about 250 arrangements of the outer waters on that form, and B3LYP-D4 relaxed the whole of the likeliest cluster in which the solute keeps its protons and ligands. Its vibrations are from one-sided differences of DFT's forces, less the potential's estimate of their anharmonic error. A solute X has the chemical potential of X(H₂O)₁₂, less that of (H₂O)₁₂ at a twelfth of the liquid's concentration. One minimum so stands for the liquid's many arrangements. Bound waters may come off as it relaxes, which leaves more than 12 outer ones, and those further ones are subtracted at water's own chemical potential. The solute's conformation isn't searched again among the waters, so it may keep an inner hydrogen bond that they would really open. A free ligand, or an ion with only water's ligands, usually has the mean of two or three independent searches. Any CCSD(T) value with outer waters is ωB97M-V's, plus what CCSD(T) changes in the reaction without them, in which each proton is for this counted as H₃O⁺ less H₂O. There is none if a species has another form among the waters.", "free_energies": "All methods share the terms for nuclear motion: a rigid rotor with B3LYP-D4's unscaled harmonic vibrations, from differences of its forces, with Grimme's free-rotor entropy for modes under about 100 cm⁻¹. Small imaginary wavenumbers, which waters' nearly free turns often give, count as real. The terms include the spin's multiplicity and the symmetry number, which for a complex and its clusters is that of its donors on the nearest ideal polyhedron, halved if it's chiral and its ligand isn't. A linear complex has the whole molecule's, if that is larger. Other forms, conformers and orbital degeneracy aren't counted. Solutes are at 1 mol/L, and water is the pure liquid.", "stand_ins": "So it searched again, with a closed-shell element standing in for the centre, for the forms and outer waters of [MoO₄]²⁻, and for the forms and outer waters of [MoO₃(C₃H₂O₄)(H₂O)]²⁻. DFT relaxed both results with the real element, and the second was taken if it was clearly lower or a new form.", "open_forms": "Where one of the free ligand's lowest forms was closed by a hydrogen bond from an acidic OH, its open conformers were searched too, and the lowest was also given outer waters, unless it lay far higher.", "energies": "Final energies are single points by PySCF, in the def2-TZVPD basis with density fitting, in SMD's continuum of water at 25 °C, with SMD18's radii for Br and I and at least 2 Å for each metal. Elements past Kr have def2's scalar-relativistic core potentials, and there is no other relativity, no spin–orbit coupling and no counterpoise correction. The second continuum is C-PCM, with 1.2 times the van der Waals radii (1.32 Å for H, and at least 2.4 Å for metals) and no surface tensions. The values in a vacuum are on the same structures. There most ions with two or more negative charges don't bind their last electrons, which only the basis holds in. CCSD(T) is a composite estimate of its basis limit in a vacuum, with ωB97M-V's solvation energy added: Hartree–Fock in quadruple zeta, MP2's correlation extrapolated from triple and quadruple zeta (both by PySCF), and Psi4's DLPNO-CCSD(T) less its local MP2 in triple zeta, with its normal cut-offs, but for a tight one on pairs and looser ones on triples. The bases are jun-cc-pV(n+d)Z for H, B to F and Al to Cl, cc-pwCVnZ for the d block, and aug-cc-pwCVnZ less its highest diffuse shell for the heavier p block, with core potentials from Cu on. The d block's outer cores and the heavier p block's d shells are correlated, and other cores are frozen. On 14 small reactions of ours, the local approximation was 0.014 eV (0.6% of their mean size) from canonical CCSD(T) on average, and at most 0.04 eV (3%), and bound every complex a little too weakly. The local approximation can err more for a metal's oxo ions than for other species. On seven such reactions it was within 0.04 eV of canonical CCSD(T) for four, and off by 1.0, 2.2 and 2.3 powers of ten for the rest, the last being for HMnO₄'s pKa with no outer waters, which it puts at −2.0 against the canonical −4.3 (about 50% off).", "water": "With outer waters, a water molecule's chemical potential is the step from (H₂O)₁₂ to (H₂O)₁₃, by the means of about 16 searches of each. Without them, it's that of one molecule in the continuum, at 55.34 mol/L.", "properties": "Charges, spins and Wiberg's bond orders are of ωB97M-V's orbitals in SMD, in intrinsic atomic orbitals that are built on the free atoms' Hartree–Fock orbitals. The frontier levels are that calculation's too, where the lowest empty one is often a diffuse state, and the dipole is about the centre of mass.", "tests": "Of 464 species that were searched again with twice the starts, 13 came out over 14 kJ/mol lower with outer waters, which is 2.5 powers of ten in a constant, and 13 as much higher. The largest fall was 25 kJ/mol. Of 925 searches of outer waters on ions that had several, 1 ended over 25 kJ/mol above their middle one, or the lower of two. Such a stray is left out, but wouldn't be noticed in a complex with a ligand, which nearly always has only one. In 189 reactions with no outer waters, ωB97M-V/def2-QZVPPD was 2.9 kJ/mol from the main method on average (4.2% of their free energies' mean size). In 189 reactions with no outer waters, ωB97M-V by Psi4 was 0.9 kJ/mol from the main method on average (1.3% of their free energies' mean size).", "runs": "The runs below include those on rival forms, whose warnings needn't apply to the forms that are used."}, "results": [{"model": "with 12 outer waters", "equation": "[MoO₄]²⁻ + C₃H₄O₄ ⇌ [MoO₃(C₃H₂O₄)(H₂O)]²⁻", "known_error": "We found too few measured constants of this sort to check it. As a rough guide, this is the check of our binding constants. Against 553 binding constants that were measured, or follow from measured constants, ωB97M-V's values with 12 outer waters were 2.5 powers of ten off on average (50% of their mean size), with a mean error of +1.8.", "scatter": "Independent searches of one solute's outer waters scatter by about 6 kJ/mol, which here is a standard deviation of about 1.3 in the value.", "log₁₀ K of exchange": {"ωB97M-V": 6.0, "PBE0-D3(BJ)": 2.1, "r²SCAN-D4": 4.1, "CCSD(T)": 7.4}, "agreement": "The 4 methods agree in sign, and span 5.3, or 88% of ωB97M-V's value. They share the structures and the model of the water, whose errors aren't in that spread."}, {"model": "with no outer waters", "equation": "[MoO₄]²⁻ + C₃H₄O₄ ⇌ [MoO₃(C₃H₂O₄)(H₂O)]²⁻", "known_error": "We found too few measured constants of this sort to check it. As a rough guide, this is the check of our binding constants. Against 553 binding constants that were measured, or follow from measured constants, ωB97M-V's values with no outer waters were 9.3 powers of ten off on average (185% of their mean size), with a mean error of +9.3.", "log₁₀ K of exchange": {"ωB97M-V": 4.9, "PBE0-D3(BJ)": 3.6, "r²SCAN-D4": 5.6, "LC-ωPBE-D3(BJ)": 4.7, "CCSD(T)": 6.3}, "agreement": "The 5 methods agree in sign, and span 2.7, or 55% of ωB97M-V's value. They share the structures and the model of the water, whose errors aren't in that spread.", "in_another_continuum": {"ωB97M-V in C-PCM": 7.4}}], "free_energy's_parts_kJ_per_mol": {"ωB97M-V energy in a vacuum": -239.3, "ωB97M-V SMD solvation": 169.0, "B3LYP-D4 nuclear motion, with spin and symmetry": 42.6, "total with no outer waters": -27.8, "ωB97M-V change to the model with outer waters": -6.6, "total with 12 outer waters": -34.4}, "species": [{"species": "[MoO₄]²⁻", "spin": "singlet", "coordination_number": 4, "shape": "tetrahedral", "bonds_to_the_centre": [{"donor": "O", "B3LYP-D4_lengths_Å": [1.773, 1.773, 1.773, 1.774], "ωB97M-V_bond_orders": [1.31, 1.31, 1.31, 1.31]}], "ωB97M-V_charges_e": {"Mo": 1.81, "O, on average": -0.95}, "ωB97M-V_levels_eV": {"highest filled": -9.638, "lowest empty": 1.028}, "ωB97M-V_dipole_D": 0.01, "ωB97M-V_SMD_solvation_energy_kJ_per_mol": -935.3, "CCSD_T1_diagnostic": 0.0265, "B3LYP-D4_zero_point_energy_kJ_per_mol": 28.4, "B3LYP-D4_symmetric_stretch_of_the_bonds_to_the_centre_cm⁻¹": 895, "symmetry_number": 12, "searched": {"relaxations by the learned potential": 528, "constitutions ranked by DFT": 19, "forms that DFT began to relax": 13}, "its_clusters_with_outer_waters": [{"hydrogen_bonds_given_to_the_outer_waters": 0, "hydrogen_bonds_taken_from_them": 9, "ωB97M-V_charge_on_them_e": -0.6, "B3LYP-D4_bonds_to_the_centre_Å": {"O": [1.754, 1.773, 1.779, 1.782]}, "ωB97M-V_chemical_potential_less_that_with_no_outer_waters_kJ_per_mol": -24.2}, {"hydrogen_bonds_given_to_the_outer_waters": 0, "hydrogen_bonds_taken_from_them": 8, "ωB97M-V_charge_on_them_e": -0.53, "B3LYP-D4_bonds_to_the_centre_Å": {"O": [1.768, 1.772, 1.774, 1.775]}, "ωB97M-V_chemical_potential_less_that_with_no_outer_waters_kJ_per_mol": -25.8}, {"hydrogen_bonds_given_to_the_outer_waters": 0, "hydrogen_bonds_taken_from_them": 9, "ωB97M-V_charge_on_them_e": -0.59, "B3LYP-D4_bonds_to_the_centre_Å": {"O": [1.753, 1.766, 1.784, 1.785]}, "ωB97M-V_chemical_potential_less_that_with_no_outer_waters_kJ_per_mol": -27.0}]}, {"species": "C₃H₄O₄", "spin": "singlet", "the_ligands'_movable_protons_are_on": {"carboxyl O": 2}, "most_positive_proton": {"on": "O", "ωB97M-V_charge_e": 0.434, "B3LYP-D4_bond_length_Å": 0.977}, "ωB97M-V_most_negative_donor's_charge_e": -0.59, "ωB97M-V_levels_eV": {"highest filled": -10.992, "lowest empty": 0.852}, "ωB97M-V_dipole_D": 4.01, "ωB97M-V_SMD_solvation_energy_kJ_per_mol": -56.5, "CCSD_T1_diagnostic": 0.0157, "B3LYP-D4_zero_point_energy_kJ_per_mol": 200.4, "symmetry_number": 1, "searched": {"relaxations by the learned potential": 352, "constitutions ranked by DFT": 2, "forms that DFT began to relax": 8}, "other_forms": [{"form": "C₃H₄O₄", "spin": "singlet", "the_ligands'_movable_protons_are_on": {"carboxyl O": 2}, "conformation": "closed by a hydrogen bond from an acidic OH to another of its oxygens", "free_energy_above_it_with_no_outer_waters_kJ_per_mol": {"ωB97M-V": -3.6, "PBE0-D3(BJ)": -7.9, "r²SCAN-D4": -8.0, "LC-ωPBE-D3(BJ)": -5.3}}], "forms_compared_with_outer_waters": {"about": "Each is from its own search, and as DFT left it. Their free energies are by ωB97M-V and the learned potential's vibrations, and are unsure by about 10 kJ/mol. ", "forms": [{"form": "C₃H₄O₄", "spin": "singlet", "the_ligands'_movable_protons_are_on": {"carboxyl O": 2}, "free_energy_kJ_per_mol": 0}, {"form": "C₃H₄O₄", "spin": "singlet", "the_ligands'_movable_protons_are_on": {"carboxyl O": 2}, "conformation": "closed by a hydrogen bond from an acidic OH to another of its oxygens", "free_energy_kJ_per_mol": 7}]}, "its_clusters_with_outer_waters": [{"hydrogen_bonds_given_to_the_outer_waters": 2, "hydrogen_bonds_taken_from_them": 4, "ωB97M-V_charge_on_them_e": 0.11, "ωB97M-V_chemical_potential_less_that_with_no_outer_waters_kJ_per_mol": 4.6}, {"hydrogen_bonds_given_to_the_outer_waters": 2, "hydrogen_bonds_taken_from_them": 5, "ωB97M-V_charge_on_them_e": 0.05, "ωB97M-V_chemical_potential_less_that_with_no_outer_waters_kJ_per_mol": -3.6}, {"hydrogen_bonds_given_to_the_outer_waters": 2, "hydrogen_bonds_taken_from_them": 3, "ωB97M-V_charge_on_them_e": 0.13, "ωB97M-V_chemical_potential_less_that_with_no_outer_waters_kJ_per_mol": 4.9}]}, {"species": "[MoO₃(C₃H₂O₄)(H₂O)]²⁻", "spin": "singlet", "coordination_number": 6, "shape": "distorted octahedral", "opposite_each_other": ["H₂O and O", "O and carboxyl O of C₃H₂O₄", "O and carboxyl O of C₃H₂O₄"], "bonds_to_the_centre": [{"donor": "carboxyl O of C₃H₂O₄", "B3LYP-D4_lengths_Å": [2.198, 2.2], "ωB97M-V_bond_orders": [0.29, 0.29]}, {"donor": "O", "B3LYP-D4_lengths_Å": [1.737, 1.744, 1.745], "ωB97M-V_bond_orders": [1.53, 1.5, 1.5]}, {"donor": "H₂O", "B3LYP-D4_lengths_Å": [2.436], "ωB97M-V_bond_orders": [0.15]}], "ωB97M-V_charges_e": {"Mo": 1.79, "C₃H₂O₄": -1.54, "O, on average": -0.78, "H₂O": 0.1}, "most_positive_proton": {"on": "O", "ωB97M-V_charge_e": 0.423, "B3LYP-D4_bond_length_Å": 0.971}, "ωB97M-V_levels_eV": {"highest filled": -9.71, "lowest empty": 0.841}, "ωB97M-V_dipole_D": 3.57, "ωB97M-V_SMD_solvation_energy_kJ_per_mol": -822.9, "CCSD_T1_diagnostic": 0.0229, "B3LYP-D4_zero_point_energy_kJ_per_mol": 230.3, "symmetry_number": 1, "searched": {"relaxations by the learned potential": 1320, "constitutions ranked by DFT": 137, "forms that DFT began to relax": 29}, "other_forms": [{"form": "[MoO₃(C₃H₂O₄)]²⁻", "spin": "singlet", "shape": "trigonal bipyramidal", "donors": {"carboxyl O of C₃H₂O₄": 2, "O": 3}, "free_energy_above_it_with_no_outer_waters_kJ_per_mol": {"ωB97M-V": -4.7, "PBE0-D3(BJ)": -11.0, "r²SCAN-D4": -3.9, "LC-ωPBE-D3(BJ)": -8.5}}, {"form": "[MoO₃(C₃H₂O₄)(H₂O)]²⁻", "spin": "singlet", "shape": "octahedral", "donors": {"carboxyl O of C₃H₂O₄": 2, "O": 3, "H₂O": 1}, "free_energy_above_it_with_no_outer_waters_kJ_per_mol": {"ωB97M-V": 5.3, "PBE0-D3(BJ)": 5.1, "r²SCAN-D4": 3.1, "LC-ωPBE-D3(BJ)": 7.6}}], "B3LYP-D4_harmonic_wavenumbers_cm⁻¹": "41 67 94 95 139 146 160 168 178 237 242 252 302 337 340 361 413 451 473 545 569 649 711 814 823 834 924 964 974 975 1158 1288 1344 1396 1428 1590 1604 1628 3050 3161 3750 3822", "B3LYP-D4_atoms_Å": "Mo 0.000 0.000 0.000; O 1.730 -0.924 -0.996; C 2.973 -0.602 -1.047; O 3.824 -1.301 -1.623; C 3.400 0.680 -0.346; C 2.516 1.879 -0.659; O 1.244 1.722 -0.564; O 3.036 2.962 -0.975; H 4.447 0.908 -0.576; H 3.311 0.493 0.738; O -1.299 1.154 0.160; O -0.807 -1.520 -0.286; O 0.693 -0.137 1.586; O -0.362 0.328 -2.386; H 0.194 -0.289 -2.889; H -0.043 1.209 -2.640", "its_clusters_with_outer_waters": [{"hydrogen_bonds_given_to_the_outer_waters": 2, "hydrogen_bonds_taken_from_them": 9, "ωB97M-V_charge_on_them_e": -0.41, "B3LYP-D4_bonds_to_the_centre_Å": {"carboxyl O of C₃H₂O₄": [2.169, 2.225], "O": [1.735, 1.739, 1.767], "H₂O": [2.279]}, "ωB97M-V_chemical_potential_less_that_with_no_outer_waters_kJ_per_mol": -30.3}], "the_first_cluster's_B3LYP-D4_atoms_Å": "Mo 0.000 0.000 0.000; O 2.003 -0.815 -0.161; C 3.155 -0.402 0.188; O 4.185 -1.089 -0.005; C 3.259 0.948 0.873; C 2.480 2.056 0.177; O 1.266 1.822 -0.162; O 3.042 3.151 -0.018; H 4.306 1.240 0.993; H 2.812 0.824 1.875; O -1.342 1.034 -0.392; O -0.604 -1.632 -0.305; O 0.130 0.063 1.729; O 0.585 0.088 -2.200; H 0.976 -0.720 -2.634; H 0.116 0.635 -2.873; O 6.734 -0.296 0.654; H 5.808 -0.540 0.413; H 7.021 0.298 -0.055; O -2.373 -2.086 -2.332; H -2.593 -1.160 -2.588; H -1.750 -1.965 -1.576; O -2.868 0.649 -2.675; H -2.427 0.813 -1.810; H -2.232 1.044 -3.306; O -2.345 -2.808 1.507; H -3.047 -3.176 0.950; H -1.728 -2.383 0.870; O -0.023 3.600 -1.907; H 0.707 4.247 -2.027; H 0.359 2.964 -1.260; O 1.650 -2.092 -3.313; H 0.874 -2.669 -3.510; H 2.193 -2.573 -2.650; O 2.298 5.130 -1.751; H 2.914 5.059 -2.496; H 2.579 4.420 -1.121; O -0.649 -3.503 -3.878; H -0.882 -3.422 -4.815; H -1.329 -2.964 -3.393; O 3.242 -3.308 -1.336; H 3.948 -3.935 -1.553; H 3.676 -2.554 -0.861; O 1.302 -2.404 2.693; H 1.249 -2.951 1.879; H 0.925 -1.544 2.420; O 0.966 -3.843 0.248; H 1.778 -3.728 -0.289; H 0.386 -3.096 -0.024; O -0.645 1.873 -3.871; H -0.207 2.067 -4.713; H -0.398 2.610 -3.247"}], "run_times": ["a search by a learned potential (OrbMol-v2, with a cheap continuum), with single points by B3LYP-D4 in C-PCM water in PySCF, 3 runs (3 to 14 atoms): 18 to 197 s each on 8 vCPUs (AMD EPYC).", "relaxation of the likeliest forms by B3LYP-D4 in C-PCM water, in PySCF, 5 runs (3 to 11 atoms): 17 to 144 s each on 4 vCPUs (AMD EPYC).", "a search by a learned potential (OrbMol-v2, with a cheap continuum), with single points and forces by B3LYP-D4 in C-PCM water in PySCF, 2 runs (11 to 14 atoms): 142 to 156 s each on 8 vCPUs (AMD EPYC).", "relaxation of the likeliest forms by B3LYP-D4 in C-PCM water, in PySCF, 8 runs (11 to 19 atoms): 102 to 499 s each on 8 vCPUs (AMD EPYC, Intel Xeon).", "a search by a learned potential (OrbMol-v2, with a cheap continuum and a closed-shell stand-in for the centre), with single points by B3LYP-D4 in C-PCM water in PySCF (11 atoms): 65 s on 8 vCPUs (AMD EPYC).", "a search by a learned potential (OrbMol-v2, with a cheap continuum and a closed-shell stand-in for the centre), with single points and forces by B3LYP-D4 in C-PCM water in PySCF (14 atoms): 167 s on 8 vCPUs (AMD EPYC).", "vibrations by B3LYP-D4 in C-PCM water, in PySCF, 4 runs (3 to 11 atoms): 5 to 209 s each on 4 vCPUs (AMD EPYC).", "def2-TZVPD single points in PySCF, in four functionals in SMD water, and in ωB97M-V also in C-PCM and a vacuum, 15 runs (3 to 19 atoms): 11 to 946 s each on 4 vCPUs (AMD EPYC, Intel Xeon).", "a search for forms with more bound waters by a learned potential (OrbMol-v2, with a cheap continuum), with single points by B3LYP-D4 in C-PCM water in PySCF, 2 runs (11 to 19 atoms): 34 to 63 s each on 8 vCPUs (AMD EPYC).", "a search of outer waters by a learned potential (OrbMol-v2, with a cheap continuum), 11 runs (41 to 52 atoms): 584 to 1,184 s each on 32 vCPUs (AMD EPYC).", "relaxation with outer waters by B3LYP-D4 in C-PCM water, in PySCF, 16 runs (41 to 52 atoms): 398 to 1,911 s each on 16 vCPUs (AMD EPYC, Intel Xeon).", "a search of outer waters by a learned potential (OrbMol-v2, with a cheap continuum), with a closed-shell stand-in for the centre, 5 runs (41 to 52 atoms): 423 to 1,617 s each on 32 vCPUs (AMD EPYC, Intel Xeon).", "vibrations with outer waters by B3LYP-D4 in C-PCM water, in PySCF, 8 runs (41 to 52 atoms): 1,362 to 2,768 s each on 32 vCPUs (AMD EPYC, Intel Xeon).", "def2-TZVPD single points in PySCF, in three functionals in SMD water, 9 runs (41 to 47 atoms): 561 to 1,094 s each on 16 vCPUs (AMD EPYC, Intel Xeon).", "a search by a learned potential (OrbMol-v2, with a cheap continuum), with single points by B3LYP-D4 in C-PCM water in PySCF (22 atoms): 228 s on 16 vCPUs (Intel Xeon).", "a search by a learned potential (OrbMol-v2, with a cheap continuum), with single points and forces by B3LYP-D4 in C-PCM water in PySCF, 2 runs (22 atoms): 315 to 647 s each on 16 vCPUs (AMD EPYC, Intel Xeon).", "a search by a learned potential (OrbMol-v2, with a cheap continuum and a closed-shell stand-in for the centre), with single points by B3LYP-D4 in C-PCM water in PySCF (22 atoms): 294 s on 16 vCPUs (Intel Xeon).", "a search by a learned potential (OrbMol-v2, with a cheap continuum and a closed-shell stand-in for the centre), with single points and forces by B3LYP-D4 in C-PCM water in PySCF, 2 runs (22 atoms): 297 to 519 s each on 16 vCPUs (AMD EPYC, Intel Xeon).", "vibrations by B3LYP-D4 in C-PCM water, in PySCF, 3 runs (13 to 16 atoms): 184 to 366 s each on 16 vCPUs (AMD EPYC).", "def2-TZVPD single points in PySCF, in three functionals in SMD water, 2 runs (52 atoms): 994 to 1,039 s each on 32 vCPUs (AMD EPYC, Intel Xeon)."]}